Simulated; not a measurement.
{"formula": "FePt3", "space_group": "Pmmn", "property": "magnetic ground state among collinear orders", "method": {"name": "r²SCAN", "program": "dft", "known_error": "On metals of V to Ni other than oxides and halides in our tests, it told rightly whether a magnet has a net moment or is an antiferromagnet in 82 of 96, made strong magnets' net moments 14% too large on average, and gave moments to 13 of 22 that have no magnetic order. Its competing phases and elements may have used any of our builds. Put on one zero, their energies agreed within 0.13 meV per atom in nine of ten, but about one magnetic run in fifty ended in another state."}, "notes": ["The moments are spins alone, and a site's is that within a sphere whose radius is about 0.4 of its atom's shortest bond.", "A label such as Pt1 counts that element's sites, in the structure's order.", "The values with spin–orbit coupling rest on a further run, with no atom moved and the spins started along c. All the others leave it out.", "Moments that are too large can reverse the polarisation's sign, as they do in iron.", "r²SCAN puts the magnetic metals Cr, Fe and Co too low in energy beside many of their compounds, so one that has been made can seem unstable, most of all where that element is among its competing phases.", "In our tests r²SCAN made most magnetic metals' net moments too large, a few by over half. A weak moment can be several times too large, and even a large one may not be real."], "caution": "Some of these results are doubtful; see the notes after them.", "values": {"magnetic_order": "ferromagnetic", "kind_of_order_is_decided_in_this_method": true, "net_moment_μB_per_formula_unit": 4.52, "magnetisation_T": 0.9, "site_moments_μB": {"Fe": 3.49, "Pt1": 0.37, "Pt2": 0.42}, "spin_polarisation_at_fermi_level_percent": -24, "with_spin_orbit": {"sizes_of_spin_moments_μB": {"Fe": 3.48, "Pt": 0.37}, "net_spin_moment_μB_per_formula_unit": 4.43}, "without_it_on_the_same_k_points": {"sizes_of_spin_moments_μB": {"Fe": 3.5, "Pt": 0.42}, "net_spin_moment_μB_per_formula_unit": 4.58}, "list_of_orders": [{"order": "parallel spins", "energy_meV_per_magnetic_atom": 0}, {"order": "spins opposed in 1/4 of the Fe–Fe pairs at 3.90 Å, 1/4 at 4.75 Å and none at 4.78 Å", "energy_meV_per_magnetic_atom": 79}, {"order": "spins opposed in half of the Fe–Fe pairs at 3.90 Å, half at 4.75 Å and none at 4.78 Å", "energy_meV_per_magnetic_atom": 104}, {"order": "spins opposed in none of the Fe–Fe pairs at 3.90 Å, all at 4.75 Å and all at 4.78 Å", "energy_meV_per_magnetic_atom": 136}, {"order": "spins opposed in all of the Fe–Fe pairs at 3.90 Å, none at 4.75 Å and all at 4.78 Å", "energy_meV_per_magnetic_atom": 160}]}, "measured": ["Measured on FePt3 (Cu3Au type, Pm-3m): ordered moment 3.3 μB (for Fe, atomically ordered, neutron diffraction).", "Measured on FePt3 (Pm-3m): ordered moment 3.3 μB (for Fe).", "Measured on FePt3 (disordered fcc, Fm-3m): saturation moment per atom 1 μB (disordered by cold working, low temperature).", "Measured on Pt3Fe (disordered, Fm-3m): saturation moment per atom 1 μB (disordered by plastic deformation, 24.9 at.% Fe)."], "structure": {"origin_choice": 2, "cell": {"a": 4.465, "b": 5.519, "c": 4.777}, "sites": [["Fe", "2a", 0.25, 0.25, 0.17], ["Pt", "2b", 0.25, 0.75, 0.1643], ["Pt", "4e", 0.25, 0.0036, 0.6697]], "relaxed_in": "r²SCAN", "starting_structure": "a calculated one from the Alexandria database"}, "ground_state": {"method": "r²SCAN", "program": "dft", "energy_above_hull_meV_per_atom": 64}, "notes_on_the_results": {"notes": ["By their coarse meshes of k-points, the list's energies can be several meV off.", "The polarisation is averaged over about 0.1 eV, and is negative since it favours the minority spin.", "The crystal lies 64 meV per atom above another structure of this formula, a measured one (COD 9013737) in space group Pm-3m.", "This is the lowest state found from 13 collinear starts. The list's distances and energies, per Fe, are from rougher runs with fewer k-points, on the structure relaxed from parallel spins. With the two compared states relaxed and with the full k-points, the best other state of short period (spins opposed in half of the pairs at 3.90 Å, half at 4.75 Å and none at 4.78 Å) lies 99 meV per Fe higher. An order that turns over less often, as with two layers up and two down, or unevenly, as with one spin in four, lies closer to parallel spins, at +79 meV per Fe in the rougher runs, but isn't counted as the best other state. The list leaves out further states, from +138 up."]}}